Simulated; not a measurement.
{"formula": "KNbS6", "space_group": "Cc", "property": "spin–orbit splittings at the band edges", "method": {"name": "r²SCAN with spin–orbit coupling", "program": "dft", "known_error": "In our tests on 11 semiconductors with no atom heavier than tellurium, r²SCAN's split-off energies were typically 5% under the measured ones (in Carrier and Wei, arXiv:cond-mat/0403409), while its gaps are usually too narrow, and its spin splittings have had only one test against measurement (Sakano et al., arXiv:1205.3005)."}, "notes": ["The bands, and so the gap, were made self-consistent with spin–orbit coupling, with no atom moved.", "Coordinates of k are in the reciprocal axes of the conventional cell.", "The remaining notes are on the crystal's structure and ground state.", "The gap in r²SCAN is typically 20 to 30% too narrow, by our tests."], "structure": {"cell": {"a": 7.927, "b": 13.702, "c": 7.268, "beta": 93.26}, "sites": [["K", "4a", 0, 0.1694, 0], ["Nb", "4a", 0.0043, 0.4856, 0.7302], ["S", "4a", 0.0989, 0.3156, 0.6456], ["S", "4a", 0.1918, 0.371, 0.1882], ["S", "4a", 0.1982, 0.0284, 0.307], ["S", "4a", 0.2424, 0.4753, 0.9953], ["S", "4a", 0.3611, 0.1021, 0.4872], ["S", "4a", 0.4118, 0.1275, 0.9694]], "relaxed_in": "r²SCAN", "starting_structure": "a guess, made by putting other elements into another crystal's structure, and relaxing or resizing it with learned potentials"}, "values": {"r²SCAN_gap_without_the_coupling_eV": 1.97, "r²SCAN_gap_with_the_coupling_eV": 1.96, "valence_top_at": "near k = (0.46, 0.04, −0.08)", "conduction_bottom_at": "near k = (0.19, 0.02, 0.18)", "valence_spin_splitting_meV": 5, "conduction_spin_splitting_meV": 12}, "ground_state": {"method": "r²SCAN", "program": "dft", "energy_above_hull_meV_per_atom": 0, "magnetic_order": "none"}, "notes_on_the_results": {"notes": ["Without the coupling, neither edge is a threefold level that lies clear of the other bands, so no split-off energy is given.", "Spins at the valence edge: the band's two branches lie 4.7 meV apart. The edge is a valley away from the k-points at which time reversal makes them meet, so it has no linear coefficient.", "Spins at the conduction edge: the band's two branches lie 12 meV apart, with their spins roughly along [0 1 0]. The edge is a valley away from the k-points at which time reversal makes them meet, so it has no linear coefficient. Of such points the band comes nearest to the edge at Γ, 16 meV higher, near which its branches part by 2αk, with α of 0.08 eV Å along [1 0 −2], under 0.05 along [0 1 0], and next to nothing at right angles to both."]}, "run_times": {"this_property": ["r²SCAN+SOC single point with band energies (16 atoms, 30 k-points, with a search for the band edges over many further k-points): 53 s on 16 vCPUs (AMD EPYC)."]}}